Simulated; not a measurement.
{"formula": "YWN3", "space_group": "C2/c", "property": "point defect", "of": {"defect": "N on W's site"}, "method": {"name": "HSE06 supercell at one k-point, with the atoms held where r²SCAN left them after a search in PBEsol, and corrected for its size", "program": "VASP 6.6.1, with our DFT code for the band gap and the permittivities, and pydefect 0.10.1 for the correction", "known_error": "This sort of defect wasn't checked systematically, but donors' levels deeper than 0.1 eV were 0.3 eV from measured ones on average, and anion vacancies' 0.5 eV."}, "notes": ["Charges from +3 to −1 were calculated, in a supercell of 60 atoms whose images lie 9.5 Å apart. There, at one mean-value k-point, away from Γ, VASP relaxed 20 defect structures with PBEsol, and then, with r²SCAN, the best at each charge that the defect held. A relaxation stops, often at its first step in the second functional, once it is predicted to gain under 4 meV more in the first or 8 meV in the second, and that gain is counted. One that runs out of steps may have up to 50 meV left. The size correction (after Kumagai and Oba) uses a static permittivity of 13.3 to 17.0 by axis.", "This N has no valence electron left to give once the defect's charge is −1, so at +3 the further holes are on the host's atoms. Only the nearest neighbours are listed, so longer bonds may be left out.", "The remaining notes are on the crystal's structure and ground state.", "The gap in r²SCAN is typically 20 to 30% too narrow, by our tests."], "caution": "Some of these results are doubtful; see the notes after them.", "structure": {"cell": {"a": 10.997, "b": 9.484, "c": 6.237, "beta": 111.24}, "sites": [["Y", "4e", 0, 0.0893, 0.25], ["Y", "4e", 0, 0.7059, 0.25], ["W", "8f", 0.2091, 0.4093, 0.2321], ["N", "8f", 0.1112, 0.1097, 0.6535], ["N", "8f", 0.133, 0.2417, 0.154], ["N", "8f", 0.143, 0.5011, 0.4436]], "relaxed_in": "r²SCAN", "starting_structure": "a calculated one from the Materials Project"}, "values": {"host_band_gap_eV": 3.38, "stable_charges": null, "transition_levels": [{"charges": "+3/+2", "above_valence_band_eV": null, "below_conduction_band_eV": null}, {"charges": "+2/-1", "above_valence_band_eV": null, "below_conduction_band_eV": null}]}, "ground_state": {"method": "r²SCAN", "program": "our DFT code", "energy_above_hull_meV_per_atom": 14, "magnetic_order": "none"}, "notes_on_the_results": {"notes": ["VASP then ran HSE06 on six of the defect's structures and on the perfect cell, with the atoms held. Those are the states that were stable in r²SCAN or might become so, and the hybrid hasn't tested any other charge. The valence-band top is the perfect cell's highest level, moved by r²SCAN's step from its k-point to the true top, and the gap of 3.4 eV is HSE06's by our DFT code. These values leave out spin–orbit coupling, which narrows the ground state's gap by 0.02 eV.", "The study in r²SCAN has these doubts. The closed shell at a charge of +1 came out unstable beside a stable open one, from whose structure it wasn't started. So a lower form or spin of it may have been missed, and its energy and levels aren't settled. A separate search, for the crystal's doping limits, found this defect lower, with a formation energy at the valence-band top of 3.13 eV at a charge of +4 and 3.59 eV at +3. So which charges are stable isn't settled, nor is any level or energy that this undercuts. The hybrid ran only on its structures, so a level beside a charge of +4, +3, +1 and 0 isn't settled here either.", "As the Fermi level rises through the gap, the defect's charge seems to go from +3 to +2, then −1. (+3/+2) isn't settled, and came out 1.09 eV above the valence-band top and 2.28 eV below the conduction-band bottom. (+2/−1) isn't settled, and came out 1.23 eV above the valence-band top and 2.14 eV below the conduction-band bottom. It takes more than one electron at once (negative U), and there the charge +1 lies 0.15 eV higher and 0 lies 0.01 eV higher.", "Counting from the valence-band top, the study from r²SCAN's energies, in the same gap, has (+3/0) at 1.05 eV; (0/−1) at 1.23 eV. Not all of that study's levels are settled.", "At a charge of −1, it has 2 N at 1.19 Å, where W had 4 N at 1.78 to 1.93 Å (of which 2 N are now 2.83 to 3.12 Å away), and lies 1.2 Å off the site. At a charge of +2, with one unpaired electron and 71% of the atoms' spin on two N, it has 3 N at 1.26 to 1.47 Å, where W had 4 N at 1.78 to 1.93 Å (of which 1 N is now 2.30 Å away), and lies 0.5 Å off the site, and one N atom has moved 2.5 Å off its site, and two N have formed a bond of 1.29 Å. At a charge of +3, it has 3 N at 1.24 to 1.60 Å, where W had 4 N at 1.78 to 1.93 Å (of which 1 N is now 2.36 Å away), and lies 0.6 Å off the site, and one N atom has moved 2.4 Å off its site, and two N have formed a bond of 1.21 Å.", "At a charge of −1, HSE06 leaves a force of 1.6 eV/Å, net of any in the perfect cell, on an atom, so that state might gain up to some tenths of an eV by relaxing.", "HSE06 often makes so wide a gap too narrow, by a few tenths of an eV or, in the widest, by over 2 eV, so levels may lie further from one edge or both than is given, and one just inside the true gap may be missed.", "The remaining notes are on the crystal's structure and ground state.", "The crystal lies 14 meV per atom above another structure of this formula, one from our own calculations in space group Pnma."]}, "run_times": {"this_property": ["Our DFT code, r²SCAN single point (20 atoms, 36 k-points): 11 s on 4 vCPUs (Intel Xeon 6975P-C).", "Our DFT code, HSE06 single point with band energies (20 atoms, 36 k-points, bands at 7 k-points): 3.3 min on 16 vCPUs (AMD EPYC).", "Our DFT code, r²SCAN single point with band energies (20 atoms, 75 k-points, bands at 4 k-points): 19 s on 4 vCPUs (Intel Xeon Platinum 8488C).", "Our DFT code, r²SCAN DFPT Γ-point phonons, permittivity and Born charges with their ground state (20 atoms, 48 k-points, further k-points of its own for the field's response): 5 s on one H100 GPU.", "pydefect, finite-size charge corrections, 29 runs: 2 to 4 s each on 4 vCPUs, summing to 75 s.", "Its runs, timed or not, include those on the perfect crystal, and the semilocal search for the defect's structures."]}}